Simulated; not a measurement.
{"formula": "C11H4O3S2", "space_group": "P2_1", "property": "band gap", "method": {"name": "HSE06, without phonons or spin–orbit coupling, but for the values that name the coupling", "program": "dft", "known_error": ""}, "notes": ["Coordinates of k are in the reciprocal axes of the conventional cell."], "structure": {"cell": {"a": 3.671, "b": 10.404, "c": 12.287, "beta": 97.96}, "sites": [["C", "2a", 0.0162, 0, 0.1633], ["C", "2a", 0.106, 0.8667, 0.1845], ["C", "2a", 0.1637, 0.653, 0.2681], ["C", "2a", 0.2087, 0.5228, 0.3097], ["C", "2a", 0.2312, 0.778, 0.1138], ["C", "2a", 0.262, 0.6565, 0.1617], ["C", "2a", 0.3037, 0.2983, 0.3651], ["C", "2a", 0.3039, 0.1786, 0.4232], ["C", "2a", 0.3371, 0.4459, 0.2292], ["C", "2a", 0.3826, 0.526, 0.1323], ["C", "2a", 0.3935, 0.3181, 0.2603], ["H", "2a", 0.0977, 0.0386, 0.0868], ["H", "2a", 0.2924, 0.8036, 0.0328], ["H", "2a", 0.4268, 0.0968, 0.3841], ["H", "2a", 0.4964, 0.2422, 0.2125], ["O", "2a", 0.1412, 0.5667, 0.7752], ["O", "2a", 0.1765, 0.1659, 0.5099], ["O", "2a", 0.499, 0.9929, 0.9512], ["S", "2a", 0.0348, 0.7995, 0.3095], ["S", "2a", 0.1542, 0.4379, 0.4237]], "relaxed_in": "r²SCAN+rVV10", "starting_structure": "a measured one from the Crystallography Open Database"}, "values": {"band_gap_eV": 1.78, "gap_type": "direct", "valence_top_at": "zone-boundary point k = (0, 0, 0.5)", "conduction_bottom_at": "zone-boundary point k = (0, 0, 0.5)", "least_direct_gap_eV": 1.78, "band_gap_with_spin_orbit_eV": 1.78}, "ground_state": {"method": "r²SCAN+rVV10", "program": "dft", "energy_above_hull_meV_per_atom": 327, "band_gap_eV": 1.25, "magnetic_order": "none"}, "notes_on_the_results": {"notes": ["Spin–orbit coupling doesn't change the gap in r²SCAN on this structure, and so is taken not to change HSE06's."]}, "run_times": {"this_property": ["HSE06 single point with band energies (40 atoms, 40 k-points, bands at 4 k-points): 61 s on 32 vCPUs (Intel Xeon).", "r²SCAN single point (40 atoms, 24 k-points): 11 s on 4 vCPUs (AMD EPYC).", "r²SCAN single point (40 atoms, 90 k-points): 21 s on 16 vCPUs (Intel Xeon).", "r²SCAN single point with band energies, 3 runs (40 atoms, 24 k-points): from 10 s (bands at 10 k-points) to 29 s (bands at 81 k-points) on 16 vCPUs (Intel Xeon), summing to 51 s.", "r²SCAN+SOC single point with band energies (40 atoms, 24 k-points, with a search for the band edges over many further k-points): 91 s on 16 vCPUs (AMD EPYC).", "Together these used 77 vCPU-minutes.", "Of these, the runs added for a study of the band edges with spin–orbit coupling (methods run: r²SCAN, r²SCAN+SOC) used 44 vCPU-minutes.", "A calculation may also rest on runs that weren't added for it."]}}